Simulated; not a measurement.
{"formula": "CsCdVBr6", "space_group": "C2", "property": "a calculation that gave no result", "of": {"calculation": "magnetocrystalline anisotropy", "settings": {"functional": "r2SCAN", "self-consistent": false}}, "method": {"name": "magnetocrystalline anisotropy, for the crystal as relaxed in r²SCAN+U+rVV10 (U = 1 eV on V)", "program": "dft"}, "notes": ["The remaining notes are on the crystal's structure and ground state.", "The crystal's structure is within 0.1 Å of space group P312.", "In our tests on five chlorides and bromides, the gap in r²SCAN with a U was up to 1.5 eV too narrow.", "r²SCAN+U+rVV10 can choose the wrong magnetic order, or give one to a crystal that really has none.", "With a U, an order of the d orbitals can distort a crystal far more than it really does."], "caution": "The crystal's structure or ground state is in some doubt; see the notes after the results.", "structure": {"cell": {"a": 6.863, "b": 11.933, "c": 8.038, "beta": 90.23}, "sites": [["Cs", "2a", 0, 0, 0], ["Cd", "2b", 0, 0.3331, 0.5], ["V", "2b", 0, 0.6671, 0.5], ["Br", "4c", 0.1272, 0.5105, 0.6907], ["Br", "4c", 0.1647, 0.81, 0.6884], ["Br", "4c", 0.197, 0.1757, 0.6859]], "relaxed_in": "r²SCAN+U+rVV10 (U = 1 eV on V)", "starting_structure": "a calculated one from the Alexandria database"}, "ground_state": {"method": "r²SCAN+U+rVV10", "program": "dft", "energy_above_hull_meV_per_atom": 63, "magnetic_order": "antiferromagnetic"}, "notes_on_the_results": {"notes": ["The anisotropy is not settled, since second variation comes out unstable, and self-consistent runs alone aren't made for an order of so low a symmetry. The finest k-mesh has 24 points, with a smearing of 0.05 eV. An unstable response may be the method's fault, or the calculated collinear order may be no minimum.", "The remaining notes are on the crystal's structure and ground state.", "The crystal's relaxation began in space group P312 with 9 atoms in the primitive cell, and didn't keep that symmetry."]}, "run_times": {"this_calculation": ["r²SCAN single point with force-theorem magnetic anisotropy, stopped by an error, 4 runs (18 atoms, spin-polarised): from 3.0 min to 6.9 min (both of those: 24 k-points) on 16 vCPUs, summing to 19 min.", "r²SCAN single point with force-theorem magnetic anisotropy (18 atoms, 18 k-points, spin-polarised): 11 min on 16 vCPUs (Intel Xeon).", "r²SCAN single point, 2 runs (18 atoms, spin-polarised): 77 s (18 k-points) and 91 s (24 k-points) on 16 vCPUs (Intel Xeon).", "pymatgen, Ewald sums of magnetic dipoles: 1 s on 4 vCPUs (AMD EPYC).", "Together these used 8.7 vCPU-hours."]}}